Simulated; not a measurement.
{"property": "how strain changes a point defect's energies", "host": "L1₂ Al3Sc", "formula": "Al3Sc", "defect": "Ni on a site of Al", "symbol": "Ni_Al", "method": "Plane-wave PAW DFT, in a supercell of 108 sites with 6×6×6 k-points, Methfessel–Paxton smearing of 0.2 eV and the defect's own symmetry, at 0 K and without vibrations, dispersion or spin–orbit coupling. It started on that site and was rattled and relaxed, and no other site was searched. PBEsol relaxed the atoms to 0.005 eV/Å without strain, and to 0.01 at each strain of the series. r²SCAN and RPBE each moved the atoms again, without strain. Each method has its own lattice and elastic constants, and its cutoff's middle is 390 eV in PBEsol, 570 eV in r²SCAN and 390 eV in RPBE. Each relaxed cell was searched for lower electronic states of that symmetry. A strained one starts from the unstrained structure and magnetic order, so another form may come lower under strain. Dipoles come from the stress less the perfect supercell's, averaged over the defect's own symmetry.", "known_error": "On about 4×4×4 k-points the main method (PBEsol, or RPBE in Fe, Co and Ni) missed 63 measured volumes of solutes and vacancies in elemental metals by just over 25% of their mean size on average, with every clear sign right, which narrowly fails a mark that was set beforehand. It was worst in iron and for both vacancies that were checked, whose contractions came out about twice the measured ones. No compound was checked. The series' departures from straight lines depend on the k-mesh, and are unsure.", "definitions": "Strain and stress are positive in tension. The conventional cell's a lies along x and its b in the plane of x and y, and tensors are listed as xx, yy, zz, yz, xz and xy. The elastic dipole is minus the formation energy's slope in the strain, with the atoms' chemical potentials fixed. The relaxation volume is that energy's slope in the pressure, where 1 Å³ is 6.24 meV/GPa. It's the crystal's change of volume at a fixed number of sites. An atom's listed neighbours are only its nearest, and may leave out bonds that are over about a tenth longer. Under biaxial strain the crystal is a film on the named plane with a free face, and under uniaxial stress a bar along the named direction with free sides, both by linear elasticity. Slopes are for the printed orientation under each equivalent plane or direction. The series takes at each sign the one that lowers the energy most, as if the defect could turn.", "notes": [], "host_crystal": {"space_group": "Pm-3m", "a_b_c_Å": {"PBEsol": [4.071, 4.071, 4.071], "r²SCAN": [4.086, 4.086, 4.086], "RPBE": [4.138, 4.138, 4.138]}, "volume_per_atom_Å3": {"PBEsol": 16.87, "r²SCAN": 17.06, "RPBE": 17.71}, "bulk_modulus_GPa": {"PBEsol": 92, "r²SCAN": 94, "RPBE": 83}, "elastic_constants_in_PBEsol_GPa": {"C11": 192, "C12": 42, "C44": 78}}, "structure_in_PBEsol": {"point_group_within_0.04_Å": "4/mmm", "in_words": "One Ni has 8 Al at 2.75 Å and 4 Sc at 2.92 Å, and lies on a site of Al, which in the perfect crystal has 12 neighbours at a mean 2.88 Å.", "nearest_atoms_Å": ["Ni 0.00 0.00 0.00", "Al 1.95 -1.95 0.00", "Al 1.95 0.00 -1.95", "Al 1.95 0.00 1.95", "Al -1.95 -1.95 0.00", "Al -1.95 0.00 -1.95", "Al 1.95 1.95 0.00", "Al -1.95 0.00 1.95", "Al -1.95 1.95 0.00", "Sc 0.00 -2.06 -2.06", "Sc 0.00 -2.06 2.06", "Sc 0.00 2.06 -2.06", "Sc 0.00 2.06 2.06"]}, "Bader_charges_and_volumes_in_PBEsol": "Ni -1.17 e and 18.8 Å³; the perfect host's Al -0.36 e and 18.4 Å³; the perfect host's Sc +1.09 e and 12.2 Å³", "elastic_dipole_eV": {"PBEsol": [-5.0, -2.7, -2.7, 0.0, 0.0, 0.0], "r²SCAN": [-4.7, -2.7, -2.7, 0.0, 0.0, 0.0], "RPBE": [-4.2, -2.3, -2.3, 0.0, 0.0, 0.0]}, "relaxation_volume_Å3": {"PBEsol": -6.1, "r²SCAN": -5.8, "RPBE": -5.7}, "slopes_of_the_formation_energy": {"meV_per_%_of_biaxial_strain": {"(0 0 1), (0 1 0)": {"PBEsol": 65, "r²SCAN": 63, "RPBE": 55}, "(1 0 0)": {"PBEsol": 32, "r²SCAN": 35, "RPBE": 29}}, "meV_per_%_of_strain_under_uniaxial_stress": {"[1 0 0]": {"PBEsol": 41, "r²SCAN": 38, "RPBE": 33}, "[0 1 0], [0 0 1]": {"PBEsol": 13, "r²SCAN": 14, "RPBE": 12}}}, "agreement_of_the_methods": "Each of the defect's volumes and slopes has 3 methods. Of the 5 that aren't close to zero, they agree on every sign, and their range is a median 17% of the largest size.", "series_in_PBEsol": {"hydrostatic_pressure": {"volume_change_%": [-1.5, 0.0, 1.5], "pressure_GPa": [1.42, 0.0, -1.33], "defect": {"change_in_formation_energy_meV": [-53, 0, 51], "mean_distance_from_Ni_to_its_8_nearest_Al_Å": [2.744, 2.755, 2.766]}}, "biaxial_strain_on_(0 0 1)_unless_another_is_named": {"strain_%": [-2.0, -1.0, 0.0, 1.0, 2.0], "stress_GPa": [-4.75, -2.26, 0.0, 2.05, 3.88], "volume_change_per_unit_strain": 1.56, "defect": {"plane": ["(0 0 1)", "(0 0 1)", null, "(1 0 0)", "(1 0 0)"], "change_in_formation_energy_meV": [-144, -68, 0, 29, 55], "mean_distance_from_Ni_to_its_8_nearest_Al_Å": [2.718, 2.737, 2.755, 2.753, 2.751]}}, "uniaxial_stress_along_[1 0 0]_unless_another_is_named": {"strain_%": [-1.0, 0.0, 1.0], "stress_GPa": [-1.79, 0.0, 1.74], "volume_change_per_unit_strain": 0.64, "defect": {"direction": ["[1 0 0]", null, "[0 1 0]"], "change_in_formation_energy_meV": [-43, 0, 12], "mean_distance_from_Ni_to_its_8_nearest_Al_Å": [2.74, 2.755, 2.755]}}}, "run_times": ["PBEsol relaxation, in the DFT code (108 atoms): 27 s on 32 vCPUs (Intel Xeon).", "PBEsol relaxation and search for lower states of the perfect supercell, in the DFT code (108 atoms): 32 s on 32 vCPUs (AMD EPYC).", "PBEsol relaxation and search for lower states, in the DFT code (108 atoms): 157 s on 32 vCPUs (AMD EPYC).", "PBEsol relaxations and searches for lower states under strain of the perfect supercell, in the DFT code, 5 runs (108 atoms): 64 to 221 s each on 32 vCPUs (AMD EPYC).", "PBEsol relaxations and searches for lower states under strain, in the DFT code, 3 runs (108 atoms): 191 to 549 s each on 32 vCPUs (AMD EPYC, Intel Xeon).", "r²SCAN relaxation and search for lower states of the perfect supercell, in the DFT code (108 atoms): 53 s on 32 vCPUs (AMD EPYC).", "r²SCAN relaxation and search for lower states, in the DFT code (108 atoms): 483 s on 32 vCPUs (Intel Xeon).", "RPBE relaxation and search for lower states of the perfect supercell, in the DFT code (108 atoms): 46 s on 32 vCPUs (AMD EPYC).", "RPBE relaxation and search for lower states, in the DFT code (108 atoms): 97 s on 32 vCPUs (AMD EPYC)."]}